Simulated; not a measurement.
{"formula": "K3Cu2RhF9", "space_group": "C2/m", "property": "relaxed structure and formation energy", "method": {"name": "r²SCAN+U (U = 3 eV on Cu)", "program": "dft", "known_error": "On oxides, oxysalts and halides of mono- and divalent Cu in our tests, each left out of the fit of its elements' energies, it missed measured formation enthalpies by 0.02 eV per atom on average. Its competing phases and elements may have used any of our builds. Put on one zero, their energies agreed within 0.13 meV per atom in nine of ten, but about one magnetic run in fifty ended in another state."}, "notes": ["A learned potential took the relaxation's first steps, and DFT finished it. No distortion of lower symmetry was looked for, except any that an order of spins or orbitals brings, so the crystal may be unstable against one.", "The hull is built from a list of measured and predicted phases of these elements, in the same method. Most of those were relaxed by a learned potential and then loosely by DFT, which in a few left the potential's cell as it was.", "The energies of the metals with a U, and of O₂, F₂ and Cl₂, each have a shift that is fitted to measured formation enthalpies.", "A label such as K1 counts that element's sites, in the structure's order.", "The formation energy is relative to bcc K, Cu's fitted energy, fcc Rh and F₂'s fitted energy.", "Our list of phases has no other structure of this formula, so none was compared.", "r²SCAN+U can choose the wrong magnetic order, or give one to a crystal that really has none.", "With a U, an order of the d orbitals can distort a crystal far more than it really does."], "caution": "Some of these results are doubtful; see the notes after them.", "values": {"formation_energy_eV_per_atom": -2.314, "energy_above_hull_meV_per_atom": 50, "band_gap_eV": 0.0, "states_at_fermi_level_per_eV_per_atom": 0.06, "unenhanced_sommerfeld_coefficient_mJ_per_K2_per_mol_of_atoms": 0.15, "density_g_per_cm3": 4.2, "volume_Å3_per_atom": 13.67, "magnetic_order": "ferromagnetic", "kind_of_order_is_decided_in_this_method": false, "net_moment_μB_per_formula_unit": 1.0, "dimensions_of_bonding": 3, "is_polar": false, "nearest_neighbours_Å": {"Cu–F": 1.95, "Rh–F": 2.0, "K–F": 2.79}, "neighbours": {"K1 and K2": "12 F at 2.79 to 3.02 Å [KF₁₂ cuboctahedron]", "Cu": "6 F at 1.95 to 2.16 Å [CuF₆ octahedron, uneven bonds]", "Rh": "6 F (4 at 2.00 and 2 at 2.01 Å) [RhF₆ octahedron]", "F1 and F2": "2 Cu at 1.95 to 2.05 Å (180° apart) and 4 K at 2.79 to 2.93 Å", "F3 and F4": "1 Cu at 2.01 to 2.16 Å, 1 Rh at 2.00 to 2.01 Å (Cu–F–Rh 174 to 178°) and 4 K at 2.85 to 3.02 Å"}, "shortest_distances_of_other_pairs_Å": {"K–Cu": 3.41, "K–Rh": 3.54, "Cu–Cu": 3.9, "K–K": 3.91}, "lowest_mixture_of_other_formulas": [{"formula": "KCuF3", "space_group": "I4/mcm", "share_of_atoms": 0.667, "formation_energy_eV_per_atom": -2.417, "structure_is_from": "the Materials Project"}, {"formula": "K5Rh3F14", "space_group": "P4/mnc", "share_of_atoms": 0.293, "formation_energy_eV_per_atom": -2.459, "structure_is_by_analogy": true}, {"formula": "Rh", "share_of_atoms": 0.022}, {"formula": "RhF3", "space_group": "R-3c", "share_of_atoms": 0.018, "formation_energy_eV_per_atom": -1.827, "structure_is_from": "the Materials Project"}], "energy_above_that_mixture_meV_per_atom": 50}, "structure": {"cell": {"a": 9.881, "b": 5.861, "c": 7.087, "beta": 92.1}, "sites": [["K", "2a", 0, 0, 0], ["K", "4i", 0.3312, 0, 0.3202], ["Cu", "4i", 0.335, 0, 0.8399], ["Rh", "2c", 0, 0, 0.5], ["F", "2b", 0, 0.5, 0], ["F", "4e", 0.25, 0.25, 0], ["F", "4i", 0.1736, 0, 0.658], ["F", "8j", 0.0765, 0.2435, 0.3368]], "relaxed_in": "r²SCAN+U (U = 3 eV on Cu)", "before_relaxation": {"source": "a calculated one from the Alexandria database", "space_group": "P-3m1", "cell": {"a": 5.863, "c": 7.182}, "sites": [["K", "1a", 0, 0, 0], ["K", "2d", "1/3", "2/3", 0.3243], ["Cu", "2d", "1/3", "2/3", 0.8401], ["Rh", "1b", 0, 0, 0.5], ["F", "3e", 0.5, 0, 0], ["F", "6i", 0.1659, 0.8341, 0.6644]]}}, "notes_on_the_results": {"notes": ["The states at the Fermi level are averaged over about 0.1 eV. Its bands overlap so little that this average may be what gives it most of them, so they and the Sommerfeld coefficient are only rough.", "The crystal's relaxation began in space group P-3m1 with 15 atoms in the primitive cell, and didn't keep that symmetry.", "Through its 6 F, Cu shares corners with 3 Cu (Cu–F–Cu 180°) and 3 Rh. Through its 6 F, Rh shares corners with 6 Cu. That count leaves out K.", "The magnetic order is undecided, since the lowest states are too close to rank with confidence.", "Occupations of the d shells' natural orbitals, out of 1 for each spin, with U = 3 eV on Cu: Cu, majority 1.00 × 3, 0.99, 0.98 and minority 1.00 × 3, 0.97, 0.55.", "The electrons with a U may settle in several states, and this is the lowest that a search found in this cell. The orbitals with a U have less symmetry than the starting structure, and the atoms were free to follow.", "It has no gap, as the valence and conduction bands overlap, by at least 0.06 eV.", "The crystal comes out as a metal with its U, which suits insulators: a U favours moments, and an order of charges or orbitals that would open a gap can be missed."]}, "run_times": {"relaxation_and_ground_state": ["The learned potential PET-MAD, first guess at the structure, which DFT may not use (15 atoms): 10 s on 4 vCPUs (Intel Xeon).", "r²SCAN+U single point (15 atoms, 4×4×4 k-mesh, spin-polarised): 35 s on 4 vCPUs (Intel Xeon).", "r²SCAN+U search for the lowest filling of the orbitals, 3 runs (15 atoms, 18 k-points, spin-polarised, light settings): 20 s to 2.6 min each on 4 vCPUs (Intel Xeon), summing to 5.0 min.", "r²SCAN+U single point, 10 runs (15 atoms): from 13 s (144 k-points, light settings) to 77 s (4×4×4 k-mesh, spin-polarised) on 4 vCPUs (Intel Xeon), summing to 6.8 min.", "r²SCAN+U single point, 23 runs (spin-polarised): from 14 s (15 atoms, 144 k-points, light settings) to 4.8 min (60 atoms, 144 k-points) on 16 vCPUs (Intel Xeon), summing to 22 min.", "r²SCAN+U relaxation, 3 runs (spin-polarised): from 48 s (15 atoms, 243 k-points, 6 steps) to 2.0 min (30 atoms, 96 k-points, 10 steps) on 16 vCPUs (Intel Xeon), summing to 3.7 min.", "r²SCAN+U single point with band energies, 5 runs (15 atoms, 576 k-points, spin-polarised): from 47 s (bands at 26 k-points) to 79 s (bands at 327 k-points) on 16 vCPUs (Intel Xeon), summing to 5.5 min.", "Together these used 9.2 vCPU-hours."]}}